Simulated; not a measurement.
{"formula": "Sr2BiF", "space_group": "Cmce", "property": "effective masses", "method": {"name": "r²SCAN+rVV10 without spin–orbit coupling or phonons, as the bare bands' conductivity masses, averaged over each edge's carriers at 300 K", "program": "The DFT code and BoltzTraP2 26.3.1", "known_error": "Without spin–orbit coupling, masses in compounds of Tl, Pb, Bi, Po or At can be far off, and in our tests on two lead chalcogenides were about four times the measured ones or more."}, "notes": ["A carrier's mass is the harmonic mean over directions.", "The distance to the next band is the least at one k-point, among the states within 0.1 eV of the edge.", "Spin–orbit coupling on its heavy atoms can change the masses markedly.", "Coordinates of k are in the reciprocal axes of the conventional cell.", "The remaining notes are on the crystal's structure and ground state.", "Without spin–orbit coupling, the gap in r²SCAN+rVV10 of a compound of Pb, Bi or Po can be far wider than the real one, as it is in PbTe and Bi₂Te₃.", "With spin–orbit coupling a gap in r²SCAN+rVV10 is usually too narrow, so it needn't be nearer the real one than the gap without."], "values": {"electron_mass_mₑ": 0.17, "electron_masses_by_direction_mₑ": {"along c": 0.14, "along a": 0.15, "along b": 0.26}, "electron_density_of_states_mass_mₑ": 0.17, "effective_density_of_conduction_states_at_300_K_per_cm3": 1.7e+18, "conduction_bottom_at": "Γ", "distance_to_the_next_conduction_band_eV": 0.5, "hole_mass_mₑ": 0.32, "hole_masses_by_direction_mₑ": {"along a": 0.18, "along c": 0.38, "along b": 0.9}, "hole_density_of_states_mass_mₑ": 0.37, "effective_density_of_valence_states_at_300_K_per_cm3": 5.7e+18, "valence_top_at": "zone-boundary point k = (0, 1, 0)", "distance_to_the_next_valence_band_eV": 0.7}, "structure": {"cell": {"a": 7.237, "b": 14.183, "c": 9.511}, "sites": [["Sr", "8e", 0.25, 0.148, 0.25], ["Sr", "8f", 0, 0.1166, 0.609], ["Bi", "8f", 0, 0.1651, 0.9413], ["F", "8f", 0, 0.0569, 0.3632]], "relaxed_in": "r²SCAN+rVV10", "starting_structure": "a calculated one from the Alexandria database"}, "ground_state": {"method": "r²SCAN+rVV10", "program": "dft", "energy_above_hull_meV_per_atom": 99, "magnetic_order": "none"}, "run_times": {"this_property": ["r²SCAN+rVV10 single point with band energies, 6 runs (16 atoms, 72 k-points): from 7 s (bands at 28 k-points) to 31 s (bands at 134 k-points) on 16 vCPUs (AMD EPYC), summing to 2.2 min.", "BoltzTraP2, band interpolation and Boltzmann transport (16 atoms, 2 bands, 481 irreducible k-points): 8 s on 4 vCPUs (Intel Xeon).", "Together these used 35 vCPU-minutes."]}}